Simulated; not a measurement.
{"material": "amorphous SiO₂/largely crystalline HfO₂ with an oxide layer of 75% W and 25% Ce", "family": "dipole layers between amorphous silica and largely crystalline hafnia", "design": {"dopant": "W", "codopant": "Ce", "share": 25}, "added_cations_1e14_per_cm2": {"Ce": 1.81, "W": 5.44}, "method": "Learned potentials made this structure. NEP89 quenched the two films, and PET-MAD relaxed them, and then, with every mass set to 25 u, melted the middle of the stack at 5000 K, held it at 3200 K for 4.5 ps, cooled it to 1400 K in 9 ps and then to 100 K, and relaxed it. r²SCAN at 500 eV (PAW, Γ point, dipole correction) then relaxed it for up to 12 steps, towards 0.12 eV/Å. Atoms tagged 0 stayed where the potentials put them, and those tagged 2 moved as one body. The undoped stacks' and crystalline oxides' values were calculated beforehand in the DFT code, with the same PAW files. A threshold shift is the vacuum step of a blank, which is the same stack with a layer of HfO₂, less this stack's.", "check_against_measurements": "This method missed its check: for six elements, differences between mean shifts were 0.32 V off, where 0.25 was allowed and predicting no change gives 0.44. That supports a large change's direction, and not its size. The other quantities are unchecked. No measured shift was compared for Ce. No measured shift was compared for W.", "limits": "There is no silicon channel, gate metal or fixed charge, and the layer was put at the interface by hand. The potentials have no explicit long-range electrostatics. PET-MAD's energies favour large dipoles more than r²SCAN's do, so it probably exaggerates differences between layers. The slab's free faces can set its gap. The melt's height is fixed by an assumed volume for each oxide, which the added thickness mostly repeats.", "note": "This is one small glass. Its step scatters from glass to glass by 0.6 to 1.2 V, depending on the layer, so only the mean of many is a prediction. A state's shares are as the DFT code divides it among the atoms, and another division would give other shares.", "zero_of_the_shifts": "The blank only adds HfO₂ to HfO₂, which should shift nothing, yet its vacuum step lies 0.26 ± 0.05 V from that of the stack with no layer, for an unknown cause. So the zero of these shifts is unsure by about that much, and those from the blank were mostly more negative than the measured ones.", "threshold_shift_of_all_cells_V": {"mean": -0.38, "standard_error": 0.066, "cells": 123, "mean_from_the_stack_with_no_layer": -0.108}, "r2SCAN": {"vacuum_step_hafnia_less_silica_eV": -1.599, "slab_gap_eV": 1.454, "highest_filled_state_shares": {"Si": 0.03, "O": 0.94, "Hf": 0.0, "W": 0.0, "Ce": 0.03}, "lowest_empty_state_shares": {"Si": 0.0, "O": 0.04, "Hf": 0.0, "W": 0.0, "Ce": 0.95}, "threshold_shift_V": 0.358, "largest_force_left_eV_per_angstrom": 0.108, "dopants": {"Ce": {"effective_coordination_number": 4.64, "oxygen_bond_angstrom": 2.214, "share_of_its_oxygens_on_Si": 0.58, "share_of_its_oxygens_on_Hf": 0.17}, "W": {"effective_coordination_number": 4.67, "oxygen_bond_angstrom": 1.842, "share_of_its_oxygens_on_Si": 0.07, "share_of_its_oxygens_on_Hf": 0.66}}, "Si_O_Si_bridges": 43, "oxygens_on_one_Si": 10, "O_O_bonds": 0}, "structure_from_the_learned_potentials": {"cell_angstrom": [10.5, 10.5, 30.0], "elements": "Si Si O O O O Si Si O Si Si Si O O Si O O O O O Si Si Si O Si Si O O Si Si O Si O O O O O Si Si O O O O O O O O O O O Si O Si O O O Si O O O Si O O O O O O O O Si Si O O O O O Hf Hf Hf O O O Hf O O O O O Hf O Hf O Hf O O O O Hf O O Hf O Hf Hf Hf O O Hf Hf O Hf O O O O O Hf O O O O O Hf Hf Hf O Hf O Hf O O O O O O Hf O O O O O Hf O Hf O W O W O O O W O Ce O O O W O W O O O O O O O O W O O O Ce O", "tags": "111011101000100000101010100111110001000011100110010010100101111001100101112111111212122221212121122212221112112222121112212121122211112222221121111111111111111111111111111111", "positions_angstrom": [[0.204, 0.231, 10.831], [8.164, 1.029, 9.097], [1.901, 5.677, 9.388], [2.651, 1.291, 7.089], [0.386, 9.415, 11.75], [7.257, 7.05, 12.524], [4.134, 9.5, 12.432], [8.625, 1.405, 5.98], [5.055, 6.933, 10.962], [2.862, 2.906, 7.02], [1.826, 6.92, 8.373], [10.411, 3.842, 5.93], [2.555, 0.763, 14.984], [6.499, 3.457, 7.253], [7.624, 4.631, 7.297], [4.256, 3.054, 6.098], [7.015, 5.874, 6.473], [8.949, 10.359, 5.557], [5.688, 9.081, 12.158], [7.37, 8.236, 5.432], [7.153, 2.514, 15.631], [3.783, 0.12, 7.127], [2.674, 4.331, 9.854], [3.461, 9.398, 6.096], [6.341, 7.802, 11.403], [7.291, 8.768, 8.638], [8.755, 1.414, 7.623], [8.368, 5.224, 13.958], [9.449, 3.992, 14.291], [8.263, 3.937, 10.084], [4.306, 0.499, 13.047], [4.043, 5.934, 11.764], [2.096, 7.242, 5.227], [6.136, 8.044, 7.748], [7.091, 1.838, 5.494], [5.678, 8.327, 18.811], [9.135, 4.276, 6.843], [0.604, 6.722, 5.714], [6.324, 7.329, 6.284], [3.176, 3.6, 8.478], [6.263, 1.5, 14.704], [0.246, 1.555, 11.761], [7.63, 2.42, 9.821], [7.843, 4.937, 8.861], [9.776, 2.42, 5.348], [7.293, 8.093, 10.114], [1.705, 8.299, 9.211], [1.421, 3.504, 6.513], [3.222, 7.095, 7.549], [9.843, 3.619, 10.256], [3.409, 7.758, 6.071], [8.639, 8.682, 7.679], [8.481, 5.964, 12.469], [4.869, 7.239, 5.563], [3.313, 9.458, 11.041], [10.0, 7.893, 5.449], [8.78, 8.806, 6.03], [1.45, 0.293, 9.766], [7.026, 10.352, 8.886], [7.934, 4.811, 11.418], [0.295, 3.142, 11.488], [2.542, 6.494, 12.032], [1.754, 3.499, 10.899], [5.224, 0.85, 6.902], [3.758, 9.966, 8.588], [9.931, 6.639, 12.379], [3.977, 4.667, 10.748], [0.204, 5.249, 5.093], [0.657, 6.54, 7.331], [2.564, 9.626, 9.634], [5.748, 2.313, 6.381], [9.313, 0.322, 9.994], [0.793, 0.677, 19.408], [6.228, 5.927, 21.085], [7.909, 2.398, 24.901], [7.767, 4.075, 19.939], [2.075, 5.94, 19.616], [0.323, 3.667, 17.393], [5.062, 4.096, 20.662], [7.002, 7.481, 15.682], [5.308, 9.787, 15.983], [2.659, 5.902, 24.895], [4.99, 7.632, 20.72], [10.35, 2.401, 24.844], [8.899, 2.012, 21.164], [7.911, 5.896, 24.896], [2.652, 9.402, 24.899], [10.304, 7.653, 22.887], [9.055, 7.65, 24.474], [2.188, 2.812, 17.63], [6.468, 9.398, 23.374], [3.691, 2.507, 21.076], [9.056, 0.647, 24.476], [7.591, 9.356, 17.488], [7.581, 4.144, 23.084], [3.317, 0.726, 19.33], [6.222, 9.35, 21.245], [3.802, 0.649, 24.474], [5.054, 0.648, 22.889], [7.584, 0.645, 23.088], [10.036, 7.592, 20.868], [5.055, 7.647, 22.887], [3.802, 7.65, 24.471], [3.805, 4.15, 24.476], [7.442, 9.484, 19.543], [0.308, 9.615, 14.863], [9.007, 9.484, 21.106], [1.219, 5.902, 23.368], [2.11, 9.463, 19.398], [6.21, 0.603, 19.324], [6.469, 5.896, 23.373], [7.582, 7.649, 23.086], [5.054, 4.148, 22.891], [10.306, 0.649, 22.888], [0.952, 9.593, 21.227], [10.351, 5.902, 24.841], [2.231, 2.426, 19.692], [1.733, 9.774, 17.353], [6.171, 2.376, 21.236], [2.332, 7.653, 23.08], [2.334, 0.652, 23.083], [3.648, 9.169, 20.694], [6.468, 2.395, 23.374], [4.265, 3.439, 17.373], [1.216, 9.402, 23.369], [8.813, 0.475, 19.279], [4.814, 0.71, 20.765], [10.346, 9.402, 24.843], [1.219, 2.401, 23.371], [2.657, 2.402, 24.9], [1.577, 5.514, 17.533], [3.48, 4.223, 19.218], [8.334, 7.606, 19.517], [0.843, 2.247, 21.26], [5.093, 9.398, 24.842], [9.056, 4.146, 24.471], [5.099, 2.398, 24.848], [5.101, 5.902, 24.847], [7.904, 9.398, 24.907], [2.333, 4.151, 23.084], [1.031, 6.104, 21.321], [7.536, 2.2, 19.039], [10.305, 4.147, 22.886], [9.806, 3.845, 20.768], [3.716, 6.107, 20.759], [1.136, 0.214, 15.935], [1.88, 7.217, 15.363], [10.036, 0.576, 20.778], [3.75, 5.016, 16.186], [8.436, 2.79, 14.689], [9.234, 5.367, 18.018], [6.103, 8.537, 16.856], [4.584, 7.294, 16.31], [1.216, 7.878, 12.974], [10.319, 3.768, 12.924], [0.938, 4.194, 19.59], [7.544, 1.991, 17.086], [4.392, 1.442, 14.66], [0.851, 7.75, 19.401], [2.844, 6.6, 16.662], [0.147, 1.617, 16.416], [5.671, 3.237, 18.807], [10.391, 4.286, 15.55], [9.57, 2.892, 18.77], [3.22, 8.677, 13.462], [6.176, 3.83, 15.924], [3.012, 7.476, 18.323], [6.498, 5.885, 18.159], [7.947, 5.779, 19.132], [4.381, 1.694, 16.519], [4.769, 5.627, 13.201], [9.114, 5.779, 20.867], [5.845, 5.775, 14.928], [4.0, 3.004, 14.139]]}, "structure_after_r2SCAN": {"cell_angstrom": [10.5, 10.5, 30.0], "elements": "Si Si O O O O Si Si O Si Si Si O O Si O O O O O Si Si Si O Si Si O O Si Si O Si O O O O O Si Si O O O O O O O O O O O Si O Si O O O Si O O O Si O O O O O O O O Si Si O O O O O Hf Hf Hf O O O Hf O O O O O Hf O Hf O Hf O O O O Hf O O Hf O Hf Hf Hf O O Hf Hf O Hf O O O O O Hf O O O O O Hf Hf Hf O Hf O Hf O O O O O O Hf O O O O O Hf O Hf O W O W O O O W O Ce O O O W O W O O O O O O O O W O O O Ce O", "tags": "111011101000100000101010100111110001000011100110010010100101111001100101112111111212122221212121122212221112112222121112212121122211112222221121111111111111111111111111111111", "positions_angstrom": [[0.209, 0.242, 10.787], [8.168, 1.019, 9.088], [1.938, 5.694, 9.405], [2.651, 1.291, 7.089], [0.381, 9.432, 11.698], [7.3, 6.987, 12.48], [4.17, 9.465, 12.345], [8.625, 1.405, 5.98], [5.153, 6.868, 10.851], [2.862, 2.906, 7.02], [1.826, 6.92, 8.373], [10.411, 3.842, 5.93], [2.672, 0.804, 14.744], [6.499, 3.457, 7.253], [7.624, 4.631, 7.297], [4.256, 3.054, 6.098], [7.015, 5.874, 6.473], [8.949, 10.359, 5.557], [5.715, 9.01, 12.1], [7.37, 8.236, 5.432], [7.312, 2.422, 15.363], [3.783, 0.12, 7.127], [2.71, 4.337, 9.835], [3.461, 9.398, 6.096], [6.4, 7.754, 11.351], [7.291, 8.768, 8.638], [8.755, 1.414, 7.623], [8.494, 5.23, 13.882], [9.581, 3.988, 14.14], [8.299, 3.909, 10.039], [4.379, 0.517, 12.786], [4.137, 5.9, 11.679], [2.096, 7.242, 5.227], [6.136, 8.044, 7.748], [7.091, 1.838, 5.494], [5.875, 8.249, 18.474], [9.135, 4.276, 6.843], [0.604, 6.722, 5.714], [6.324, 7.329, 6.284], [3.176, 3.6, 8.478], [6.415, 1.477, 14.378], [0.232, 1.569, 11.71], [7.644, 2.406, 9.818], [7.843, 4.937, 8.861], [9.776, 2.42, 5.348], [7.372, 8.079, 10.098], [1.654, 8.319, 9.162], [1.421, 3.504, 6.513], [3.222, 7.095, 7.549], [9.89, 3.604, 10.134], [3.409, 7.758, 6.071], [8.639, 8.682, 7.679], [8.569, 5.949, 12.374], [4.869, 7.239, 5.563], [3.284, 9.304, 11.002], [10.0, 7.893, 5.449], [8.78, 8.806, 6.03], [1.488, 0.313, 9.765], [7.026, 10.352, 8.886], [7.998, 4.755, 11.396], [0.337, 3.137, 11.37], [2.667, 6.488, 11.978], [1.81, 3.462, 10.842], [5.224, 0.85, 6.902], [3.758, 9.966, 8.588], [9.985, 6.647, 12.21], [4.042, 4.616, 10.704], [0.204, 5.249, 5.093], [0.657, 6.54, 7.331], [2.553, 9.608, 9.606], [5.748, 2.313, 6.381], [9.33, 0.302, 9.946], [0.977, 0.542, 19.109], [6.433, 5.802, 20.759], [8.089, 2.247, 24.587], [7.918, 3.937, 19.653], [2.269, 5.803, 19.35], [0.501, 3.552, 17.158], [5.255, 3.949, 20.367], [7.189, 7.453, 15.425], [5.473, 9.776, 15.653], [2.84, 5.751, 24.581], [5.177, 7.5, 20.4], [10.531, 2.25, 24.53], [9.077, 1.881, 20.878], [8.092, 5.745, 24.582], [2.833, 9.25, 24.584], [10.485, 7.502, 22.573], [9.236, 7.498, 24.16], [2.383, 2.7, 17.356], [6.649, 9.246, 23.06], [3.883, 2.366, 20.78], [9.237, 0.496, 24.162], [7.769, 9.358, 17.172], [7.762, 3.993, 22.77], [3.501, 0.583, 19.044], [6.416, 9.189, 20.933], [3.983, 0.498, 24.16], [5.235, 0.497, 22.575], [7.764, 0.494, 22.774], [10.206, 7.456, 20.551], [5.236, 7.496, 22.573], [3.983, 7.499, 24.157], [3.986, 3.999, 24.161], [7.642, 9.354, 19.238], [0.446, 9.583, 14.651], [9.188, 9.35, 20.81], [1.4, 5.751, 23.054], [2.301, 9.315, 19.103], [6.402, 0.465, 19.042], [6.65, 5.745, 23.059], [7.763, 7.498, 22.772], [5.235, 3.997, 22.577], [10.487, 0.498, 22.574], [1.13, 9.433, 20.911], [10.532, 5.75, 24.527], [2.425, 2.283, 19.408], [1.942, 9.693, 17.069], [6.361, 2.229, 20.93], [2.513, 7.502, 22.766], [2.514, 0.501, 22.768], [3.845, 9.033, 20.396], [6.648, 2.244, 23.06], [4.434, 3.354, 17.106], [1.397, 9.251, 23.054], [9.01, 0.347, 18.972], [4.994, 0.558, 20.459], [10.527, 9.251, 24.529], [1.4, 2.25, 23.056], [2.838, 2.25, 24.586], [1.794, 5.416, 17.276], [3.666, 4.109, 18.954], [8.514, 7.479, 19.192], [1.017, 2.111, 20.95], [5.274, 9.246, 24.527], [9.236, 3.995, 24.157], [5.28, 2.246, 24.534], [5.282, 5.75, 24.533], [8.085, 9.247, 24.592], [2.514, 4.0, 22.77], [1.192, 5.953, 21.014], [7.706, 2.068, 18.748], [10.486, 3.996, 22.571], [9.975, 3.72, 20.467], [3.901, 5.987, 20.492], [1.299, 0.18, 15.704], [2.018, 7.141, 15.172], [10.209, 0.445, 20.464], [3.968, 4.971, 15.953], [8.608, 2.744, 14.456], [9.336, 5.232, 17.74], [6.279, 8.552, 16.556], [4.759, 7.275, 16.022], [1.293, 7.888, 12.841], [10.424, 3.847, 12.769], [1.123, 4.06, 19.298], [7.704, 1.853, 16.797], [4.54, 1.437, 14.398], [1.028, 7.602, 19.095], [3.042, 6.537, 16.427], [0.277, 1.555, 16.201], [5.83, 3.069, 18.528], [10.554, 4.263, 15.368], [9.74, 2.771, 18.508], [3.284, 8.725, 13.448], [6.364, 3.746, 15.692], [3.237, 7.39, 18.097], [6.591, 5.709, 17.906], [8.061, 5.648, 18.868], [4.58, 1.614, 16.256], [4.882, 5.608, 13.102], [9.266, 5.65, 20.57], [6.063, 5.719, 14.757], [4.151, 3.016, 13.93]]}, "run_times": ["melt and quench of 2 cells with the learned potential PET-MAD, 64 runs (174 atoms): 2,205 to 5,605 s each on 4 vCPUs (AMD EPYC, Intel Xeon).", "r²SCAN relaxation, 128 runs (174 atoms): 479 to 16,549 s each on 16 vCPUs (AMD EPYC, Intel Xeon).", "HSE06 single point, 4 runs (174 atoms): 662 to 1,140 s each on 16 vCPUs (AMD EPYC, Intel Xeon)."]}